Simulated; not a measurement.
{"formula": "Ca2CuO2Br2", "space_group": "I4/mmm", "property": "lattice thermal conductivity", "of": {"temperature_K": 300}, "method": {"name": "the phonons' Boltzmann equation with three-phonon, four-phonon and isotope scattering but none by spins, and wave-like tunnelling between branches, on forces from r²SCAN+rVV10", "program": "The DFT code, phono3py 4.13 and FourPhonon 1.3, with our own scripts for the force constants", "known_error": "In our test of r²SCAN+rVV10 near 300 K on 14 crystals of layers or chains, and none of molecules, it was typically a factor of 1.4 from the measured value, and mostly too high. None of those was a metal or a magnet, or held hydrogen."}, "notes": ["The conductivity is a mean over directions, for the perfect lattice as it is at 0 K, whether or not that survives to this temperature.", "The force constants were fitted to the forces in 50 randomly displaced supercells, with Born charges found by perturbation theory with PBEsol+U, on the crystal as relaxed in that, with a U of 7 eV on Cu.", "Across weak bonds the value is the least sure: in three layered crystals, other random supercells moved it by 11 to 24%, and the ratio of the best direction to the worst by up to 37%.", "The strongest bonds set the cubic forces' share, which says little of a loosely held atom.", "The carriers' medians are weighted by the heat that each mode carries, and that of the free path needn't be the product of the other two. These medians follow whichever modes still carry the heat, so more scattering can raise them.", "The carriers' speed along a direction is only its part that way, and the figures that name no direction are of the mean.", "Branches are counted from the lowest at each wavevector.", "The phonons' mesh has 1,734 wavevectors, and a listed mode's share of the heat is that of all its equivalent wavevectors together. The modes nearest Γ also stand for the longer waves that the mesh misses, so their shares, and those of the lowest frequencies, depend on the mesh.", "Tunnelling between branches is in the conductivity, and is left out of the shares of the heat and of the medians.", "The heat capacity and the diffusivity too are the vibrations' alone.", "Wavevectors q are in the reciprocal axes of the conventional cell.", "The remaining notes are on the crystal's structure and ground state.", "Without a U, the gap in r²SCAN+rVV10 of a compound with moments on an open d shell can be several times too narrow.", "r²SCAN+rVV10 can choose the wrong magnetic order, or give one to a crystal that really has none."], "caution": "Some of these results are doubtful; see the notes after them.", "values": {"conductivity_W_per_m_K": 3.2, "conductivity_by_axis_W_per_m_K": {"a": 4.4, "b": 4.4, "c": 0.69}, "isotopically_pure_conductivity_W_per_m_K": 3.2, "conductivity_in_100_nm_grains_W_per_m_K": 2.6, "conductivity_by_axis_within_one_100_nm_grain_W_per_m_K": {"a": 3.6, "b": 3.6, "c": 0.54}, "frequency_below_which_heat_is_carried_in_100_nm_grains_cm-1": {"50%": 84, "90%": 304}, "percent_of_heat_by_the_lowest_three_branches_in_100_nm_grains": 51, "lattice_thermal_diffusivity_mm2_per_s": 1.6, "isochoric_heat_capacity_MJ_per_m3_K": 2.03, "heat_carriers": {"median_free_path_nm": 9.1, "median_speed_km_per_s": 2.6, "median_lifetime_ps": 3.4, "percent_of_heat_capacity_that_carries_half_the_heat": 2.7}, "heat_carriers_along_the_best_direction": {"median_speed_km_per_s": 2.3, "median_lifetime_ps": 3.4, "percent_of_heat_capacity_that_carries_half_the_heat": 1.7}, "heat_carriers_along_the_worst_direction": {"median_speed_km_per_s": 1.0, "median_lifetime_ps": 8.2, "percent_of_heat_capacity_that_carries_half_the_heat": 0.35}, "frequency_below_which_heat_is_carried_cm-1": {"50%": 66, "90%": 285}, "percent_of_heat_by_frequency_cm-1": {"0 to 50": 39, "50 to 100": 26, "100 to 150": 11, "150 to 200": 8, "200 to 250": 4, "250 to 300": 4, "300 to 350": 3, "350 to 400": 0, "400 to 450": 1, "over 450": 5}, "percent_of_heat_by_branch": {"1": 19, "2": 20, "3": 21, "4": 4, "5": 4, "6": 1, "7 to 21": 31}, "modes_that_carry_the_most_heat": [{"branch": 3, "at": "q = (1/17, 0, 0)", "equivalent_wavevectors": 4, "frequency_cm-1": 31, "speed_km_per_s": 5.8, "lifetime_ps": 30, "percent_of_heat": 4.2}, {"branch": 2, "at": "q = (1/17, 0, 0)", "equivalent_wavevectors": 4, "frequency_cm-1": 19, "speed_km_per_s": 3.6, "lifetime_ps": 71, "percent_of_heat": 3.9}, {"branch": 3, "at": "q = (1/17, 0, 1/3)", "equivalent_wavevectors": 8, "frequency_cm-1": 35, "speed_km_per_s": 5.3, "lifetime_ps": 15, "percent_of_heat": 3.6}, {"branch": 2, "at": "q = (1/17, 0, 1/3)", "equivalent_wavevectors": 8, "frequency_cm-1": 23, "speed_km_per_s": 3.2, "lifetime_ps": 24, "percent_of_heat": 2.1}, {"branch": 3, "at": "q = (1/17, 1/17, 1/3)", "equivalent_wavevectors": 8, "frequency_cm-1": 46, "speed_km_per_s": 4.9, "lifetime_ps": 9.1, "percent_of_heat": 1.6}, {"branch": 2, "at": "q = (1/17, 1/17, 0)", "equivalent_wavevectors": 4, "frequency_cm-1": 25, "speed_km_per_s": 3.4, "lifetime_ps": 29, "percent_of_heat": 1.3}, {"branch": 2, "at": "q = (1/17, 1/17, 1/3)", "equivalent_wavevectors": 8, "frequency_cm-1": 29, "speed_km_per_s": 3.2, "lifetime_ps": 16, "percent_of_heat": 1.2}, {"branch": 1, "at": "q = (1/17, 0, 0)", "equivalent_wavevectors": 4, "frequency_cm-1": 11, "speed_km_per_s": 2.3, "lifetime_ps": 51, "percent_of_heat": 1.1}], "heat_capacity_weighted_anharmonic_linewidth_percent_of_frequency": 4.6, "cubic_forces_at_classical_thermal_displacements_percent_of_harmonic": 17, "four_phonon_percent_of_heat_carrying_phonons_scattering": 8, "tunnelling_percent_of_conductivity": 6}, "structure": {"cell": {"a": 3.844, "c": 17.205}, "sites": [["Ca", "4e", 0, 0, 0.4102], ["Cu", "2a", 0, 0, 0], ["O", "4c", 0, 0.5, 0], ["Br", "4e", 0, 0, 0.1715]], "relaxed_in": "r²SCAN+rVV10", "starting_structure": "a measured one from the Crystallography Open Database"}, "ground_state": {"method": "r²SCAN+rVV10", "program": "dft", "energy_above_hull_meV_per_atom": 0, "magnetic_order": "antiferromagnetic"}, "notes_on_the_results": {"notes": ["The forces are those of the antiferromagnetic state that was calculated, at 0 K. Its spins then have less symmetry than the crystal, so the fit averages the force constants over their domains, and misses the harmonic forces by 0.9%. Heat that the spins carry is left out, and so is their scattering of phonons. That scattering would lower the lattice's part, above all where the spins are disordered. In our test at 300 K, MnF₂, MnO and MnTe, and NiO and Fe₂O₃ with a U, came out at 0.7 to 1.4 times their measured conductivities, but Cr₂O₃ at 3.4 times.", "The conductivity would be 10% higher without four-phonon scattering, and 3% lower in the relaxation-time approximation.", "Our own correction for the longest sound waves, which phono3py's mesh samples poorly, gives 8% of the conductivity.", "The grains' walls are taken to scatter every phonon. The conductivity in grains includes 0.20 W/(m K) of tunnelling, which was calculated again with the walls' scattering added to the modes' widths. The values by axis within one grain include tunnelling.", "Tunnelling isn't calculated again for the mean values without four-phonon scattering and with one isotope of each element, but is held at 0.20 W/(m K).", "By the fitted force constants, the lowest optical mode at Γ is 75 cm⁻¹, moving the atoms mostly perpendicular to c, with 89% of its kinetic energy on Br and 11% on Ca; and the lowest mode of the waves that double the cell, at the zone-boundary point q = (0, 0, 1), is 31 cm⁻¹, moving the atoms mostly along c, with 40% of its kinetic energy on Br, 27% on Ca, 21% on Cu and 11% on O. Under 40 cm⁻¹ the fit can be off by tens of cm⁻¹, and can hide a weak instability. A mode can be low because its atoms are heavy, so these shares needn't show which atom is held most loosely.", "At 300 K its phonons are strongly damped. Heat then also shifts their frequencies, which is left out, and can change the value by a third or more.", "A separate calculation of its harmonic spectrum, by frozen waves, found no imaginary mode at its own wavevectors."]}, "run_times": {"this_property": ["Drawing of randomly displaced supercells: 1 s on 4 vCPUs (AMD EPYC).", "r²SCAN+rVV10 single point, 4 runs (spin-polarised): from 22 s (42 atoms, 12 k-points) to 37 s (70 atoms, 2×2×2 k-mesh) on 16 vCPUs (AMD EPYC), summing to 2.0 min.", "r²SCAN+rVV10 single point, 50 runs (spin-polarised): from 18 s (56 atoms, 6 k-points) to 76 s (70 atoms, 12 k-points) on 16 vCPUs, summing to 24 min.", "PBEsol+U single point, 4 runs (14 atoms, spin-polarised): from 9 s to 14 s (both of those: 36 k-points) on 4 vCPUs (AMD EPYC), summing to 44 s.", "PBEsol+U search for the lowest filling of the orbitals, 2 runs (14 atoms, 15 k-points, spin-polarised, light settings): 6 to 9 s each on 4 vCPUs (AMD EPYC).", "PBEsol+U relaxation (14 atoms, 36 k-points, spin-polarised, 7 steps): 29 s on 4 vCPUs (AMD EPYC).", "PBEsol+U relaxation (14 atoms, 200 k-points, spin-polarised, 2 steps): 12 s on 16 vCPUs (AMD EPYC).", "PBEsol+U single point with band energies, 3 runs (14 atoms, 200 k-points, spin-polarised): from 12 s (bands at 17 k-points) to 14 s (bands at 50 k-points) on 16 vCPUs (AMD EPYC), summing to 40 s.", "PBEsol+U DFPT permittivity and Born charges with their ground state (14 atoms, 75 k-points, 768-point k-mesh for the field's response in a reduced basis, spin-polarised): 6.2 min on 16 vCPUs (AMD EPYC).", "phono3py and FourPhonon, phonon Boltzmann transport with three-phonon scattering and randomly sampled four-phonon processes, after a fit of force constants to given forces (7 atoms, 1,734 three-phonon q-points): 3.0 min on 16 vCPUs (AMD EPYC).", "Together these used 9.6 vCPU-hours."]}}